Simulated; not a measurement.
{"series": "One layer on GaSe-type Ga₂SSe (S–Ga–Ga–Se from the bottom), antiparallel, on a common lattice", "what_changes": "the upper layer", "about": "These values are gathered from the members' own records, and the series may have further members that aren't given here. A pair of members is compared in the methods that have both. The methods disagree on it if two put it in opposite orders, each by more than any stated margin, and it's otherwise too close to tell if one is within that margin. Signs are counted likewise. A percentage is null where the mean size is within the margin. Agreement between methods doesn't show that they're right.", "quantities": [{"quantity": "the barrier to sliding out of the lower hollow, in meV per cell"}, {"quantity": "the binding energy, in meV/Å²"}, {"quantity": "the spacing in the lower hollow, in Å", "methods_and_checks": ["Plane-wave PAW DFT in VASP, for free-standing layers with static nuclei, each in its method's own structure. Any values in HSE06 or the RPA are instead single points on the r²SCAN+rVV10 structures. Each layer's type of structure is assumed, and it may never have been made in that form. r²SCAN+rVV10's steps are 10% off measured ones in bilayers and 20% in thicker stacks, for BN and dichalcogenides. It puts MoS₂'s above those of WS₂, MoSe₂ and WSe₂, where the one study of all four puts it lowest. Barriers, binding energies and gaps weren't checked against measurements, and the one wall's width that was is 51% too large. "], "members": [{"member": "GaSe-type Ga₂SSe (Se–Ga–Ga–S from the bottom)", "r²SCAN+rVV10": 3.348, "LDA": 3.157}, {"member": "GaSe-type Ga₂SSe (S–Ga–Ga–Se from the bottom)", "r²SCAN+rVV10": 3.274, "LDA": 3.101}], "agreement": {"margin": 0.005, "all methods": {"on_each_member's_sign": {"agree": 2, "disagree": 0}, "on_each_pair's_order": {"agree": 1, "disagree": 0}}, "LDA against r²SCAN+rVV10": {"on_each_member's_sign": {"agree": 2, "disagree": 0}, "on_each_pair's_order": {"agree": 1, "disagree": 0}, "mean_difference": -0.182, "mean_absolute_difference_as_percent_of_the_mean_size": 5.5, "mean_absolute_difference_in_changes_between_members_as_percent_of_their_mean_size": 24.3}}}, {"quantity": "the gap in the hollow that is lower in r²SCAN+rVV10, in eV", "methods_and_checks": ["Plane-wave PAW DFT in VASP, for free-standing layers with static nuclei, each in its method's own structure. Any values in HSE06 or the RPA are instead single points on the r²SCAN+rVV10 structures. Each layer's type of structure is assumed, and it may never have been made in that form. r²SCAN+rVV10's steps are 10% off measured ones in bilayers and 20% in thicker stacks, for BN and dichalcogenides. It puts MoS₂'s above those of WS₂, MoSe₂ and WSe₂, where the one study of all four puts it lowest. Barriers, binding energies and gaps weren't checked against measurements, and the one wall's width that was is 51% too large. "], "members": [{"member": "GaSe-type Ga₂SSe (Se–Ga–Ga–S from the bottom)", "r²SCAN+rVV10": 2.213, "LDA": 1.784, "HSE06": 2.649}, {"member": "GaSe-type Ga₂SSe (S–Ga–Ga–Se from the bottom)", "r²SCAN+rVV10": 2.125, "LDA": 1.7, "HSE06": 2.599}], "agreement": {"margin": 0.02, "all methods": {"on_each_member's_sign": {"agree": 2, "disagree": 0}, "on_each_pair's_order": {"agree": 1, "disagree": 0}}, "LDA against r²SCAN+rVV10": {"on_each_member's_sign": {"agree": 2, "disagree": 0}, "on_each_pair's_order": {"agree": 1, "disagree": 0}, "mean_difference": -0.427, "mean_absolute_difference_as_percent_of_the_mean_size": 19.7, "mean_absolute_difference_in_changes_between_members_as_percent_of_their_mean_size": 4.5}, "HSE06 against r²SCAN+rVV10": {"on_each_member's_sign": {"agree": 2, "disagree": 0}, "on_each_pair's_order": {"agree": 1, "disagree": 0}, "mean_difference": 0.455, "mean_absolute_difference_as_percent_of_the_mean_size": 21.0, "mean_absolute_difference_in_changes_between_members_as_percent_of_their_mean_size": 43.2}}}]}